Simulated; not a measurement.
{"formula": "Rb2CoI4", "space_group": "P2_1/m", "property": "magnetic ground state among collinear orders", "method": {"name": "r²SCAN+U+rVV10 (U = 2.3 eV on Co)", "program": "dft", "known_error": "On oxides and halides with a U in our tests, it told rightly whether a magnet has a net moment or is an antiferromagnet in 158 of 184, missed measured ordered moments by 0.3 μB on average, and gave an order to 10 of 11 that really have none. Its competing phases and elements may have used one too. Put on one zero, their energies agreed within 0.13 meV per atom in nine of ten, but about one magnetic run in fifty ended in another state."}, "notes": ["The moments are spins alone, and a site's is that within a sphere whose radius is about 0.4 of its atom's shortest bond.", "A label such as I1 counts that element's sites, in the structure's order.", "The values with spin–orbit coupling rest on a further run, with no atom moved and the spins started along c. All the others leave it out.", "In our tests on five chlorides and bromides, the gap in r²SCAN with a U was up to 1.5 eV too narrow.", "With spin–orbit coupling a gap in r²SCAN+U+rVV10 is usually too narrow, so it needn't be nearer the real one than the gap without."], "caution": "Some of these results are doubtful; see the notes after them.", "values": {"magnetic_order": "antiferromagnetic", "kind_of_order_is_decided_in_this_method": true, "net_moment_μB_per_formula_unit": 0.0, "site_moments_μB": {"Co": [2.58, -2.58], "I1": [0.03, -0.03], "I2": [0.03, -0.03], "I3": [0.04, -0.04]}, "with_spin_orbit": {"sizes_of_spin_moments_μB": {"Co": 2.57}}, "without_it_on_the_same_k_points": {"sizes_of_spin_moments_μB": {"Co": 2.58}}, "list_of_orders": [{"order": "the ground state's order (spins opposed in half of the Co–Co pairs at 6.55 Å, half at 6.91 Å and half at 7.33 Å)", "energy_meV_per_magnetic_atom": -2.8}, {"order": "spins opposed in none of the Co–Co pairs at 6.55 Å, all at 6.91 Å and all at 7.33 Å", "energy_meV_per_magnetic_atom": -1.4}, {"order": "spins opposed in all of the Co–Co pairs at 6.55 Å, all at 6.91 Å and all at 7.33 Å", "energy_meV_per_magnetic_atom": -1.2}, {"order": "spins opposed in none of the Co–Co pairs at 6.55 Å, none at 6.91 Å and all at 7.33 Å", "energy_meV_per_magnetic_atom": -1.0}, {"order": "parallel spins", "energy_meV_per_magnetic_atom": 0}]}, "structure": {"cell": {"a": 7.582, "b": 8.03, "c": 10.288, "beta": 109.76}, "sites": [["Rb", "2e", 0.1972, 0.25, 0.0377], ["Rb", "2e", 0.2972, 0.25, 0.5866], ["Co", "2e", 0.8014, 0.25, 0.2146], ["I", "2e", 0.5804, 0.25, 0.3607], ["I", "2e", 0.631, 0.25, 0.9459], ["I", "4f", 0.0242, 0.5056, 0.2792]], "relaxed_in": "r²SCAN+U+rVV10 (U = 2.3 eV on Co)", "starting_structure": "a measured one from the Crystallography Open Database"}, "ground_state": {"method": "r²SCAN+U+rVV10", "program": "dft", "energy_above_hull_meV_per_atom": 0}, "notes_on_the_results": {"notes": ["By their coarse meshes of k-points, the list's energies can be several meV off.", "Spins are opposed in half of the Co–Co pairs at 6.55 Å and in half at 6.91 Å. The spins form alternating (110) layers, 5.3 Å apart. With its spins parallel, the net moment is 3.00 μB per formula unit, which counts the spin outside the spheres too.", "This is the lowest state found from ten collinear starts. The list's distances and energies, per Co, are from rougher runs with fewer k-points, on the structure relaxed from parallel spins. With the full k-points, and relaxed only where that promised a gain, this state lies 2.8 meV per Co below parallel spins. Relaxing this order promised next to no gain, so its structure is the one to which the parallel start relaxed. The list leaves out further states, from −0.7 up.", "The electrons with a U may settle in several states, and this is the lowest that a search found in this cell.", "The ground state's band edges weren't searched for again with spin–orbit coupling, so its gap with that may be too wide."]}}